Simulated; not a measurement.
{"formula": "Ti2CdC", "space_group": "P6_3/mmc", "property": "orbital make-up of the electronic states", "method": {"name": "r²SCAN, with Löwdin's projections of the states", "program": "our DFT code", "known_error": "In our tests on 61 crystals, our DFT code and VASP agreed within 0.05 eV on a centre and 1 point on a share nine times in ten, but another choice of orbitals often changes a share by 10 to 60% of itself, and typically moves a centre by 0.1 eV, or by 0.3 for an early metal's d and 0.7 for a metal's p."}, "notes": ["Our DFT code projects the states on free atoms' orbitals, made orthogonal by Löwdin's method, and our own script averages over energy, so counts and shares are approximate.", "A shell's centre is the mean energy of the middle 80% of its filled states, over all its element's atoms, and its marks are the means around their 10% and 90% points. Its count includes its share of the bonds, so a formally empty shell has one too.", "In our tests against measurement (in arXiv:1505.05245 and arXiv:2007.11150), r²SCAN put the d states of Zn and Cd 1.6 to 3.2 eV too high.", "Energies are from the Fermi level, and states are counted down to −17 eV. A shell may have gaps between its marks, so its centre is a mean and needn't be a level. Weight in a distant band can pull a mark far out, and the centre too.", "Densities of states are of both spins, and are converged to about 5%, except beside narrow peaks and in dips. Those at the Fermi level are averaged over about 0.1 eV, so beside a steep edge they take in its tail.", "The rest of the states lies in shells that aren't named, such as most elements' outer s, or in no orbital, as between the atoms. Most metals' empty p shells aren't projected on, so their neighbours' counts and shares take in part of that weight.", "The remaining notes are on the crystal's structure and ground state.", "A real form can lie above another if it is made at high pressure or temperature. DFT can also misrank two forms, as r²SCAN puts rutile above anatase, and hcp Co above bcc."], "values": {"filled_shells": {"Ti 3d": {"electrons_per_atom": 2.9, "centre_eV": -2.03, "lower_mark_eV": -6.2, "upper_mark_eV": -0.3}, "Cd 4d": {"electrons_per_atom": 9.9, "centre_eV": -8.74, "lower_mark_eV": -9.2, "upper_mark_eV": -8.3}, "C 2p": {"electrons_per_atom": 3.4, "centre_eV": -3.46, "lower_mark_eV": -4.8, "upper_mark_eV": -2.5}}, "states_at_the_fermi_level_per_eV_per_atom": 0.46, "mean_states_per_eV_per_atom_in_ranges_from_the_fermi_level": {"−1.5 to 0 eV": 0.68, "−0.3 to 0 eV": 0.66, "0 to 0.3 eV": 0.45, "0 to 1.5 eV": 0.53}, "shares_at_the_fermi_level_percent": {"Ti 3d": 77, "C 2p": 4, "Cd 4d": 1, "the rest": 19}, "states_at_the_fermi_level_per_eV_per_atom_of_its_element": {"Ti 3d": 0.71, "Cd 4d": 0.013, "C 2p": 0.066}}, "structure": {"cell": {"a": 3.087, "c": 14.459}, "sites": [["Ti", "4f", "1/3", "2/3", 0.578], ["Cd", "2c", "1/3", "2/3", 0.25], ["C", "2a", 0, 0, 0]], "relaxed_in": "r²SCAN", "starting_structure": "a calculated one from the Materials Project"}, "ground_state": {"method": "r²SCAN", "program": "our DFT code", "energy_above_hull_meV_per_atom": 14, "magnetic_order": "none"}, "notes_on_the_results": {"notes": ["Within 1.5 eV of the Fermi level the density of states, per eV and atom and averaged over about 0.1 eV, is highest (1.00) at −0.40 eV. It stays above half of that from −1.23 to −0.08 eV. Within 1.5 eV of the Fermi level it is lowest (0.17) at the lower end of that range.", "The remaining notes are on the crystal's structure and ground state.", "The crystal lies 14 meV per atom above another structure of this formula, one from Alexandria in space group R-3m."]}, "run_times": {"this_property": ["Our DFT code, r²SCAN single point with density of states (8 atoms, 507 k-points, 2,880-point k-mesh for the density of states): 20 s on 4 vCPUs (AMD EPYC)."]}}